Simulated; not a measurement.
{"material": "amorphous SiO₂/largely crystalline HfO₂ with an oxide layer of 75% Ca and 25% Mg", "family": "dipole layers between amorphous silica and largely crystalline hafnia", "design": {"dopant": "Ca", "codopant": "Mg", "share": 25}, "added_cations_1e14_per_cm2": {"Ca": 5.44, "Mg": 1.81}, "method": "Learned potentials made this structure. NEP89 quenched the two films, and PET-MAD relaxed them, and then, with every mass set to 25 u, melted the middle of the stack at 5000 K, held it at 3200 K for 4.5 ps, cooled it to 1400 K in 9 ps and then to 100 K, and relaxed it. r²SCAN at 500 eV (PAW, Γ point, dipole correction) then relaxed it for up to 12 steps, towards 0.12 eV/Å. Atoms tagged 0 stayed where the potentials put them, and those tagged 2 moved as one body. The undoped stacks' and crystalline oxides' values were calculated beforehand in the DFT code, with the same PAW files. A threshold shift is the vacuum step of a blank, which is the same stack with a layer of HfO₂, less this stack's.", "check_against_measurements": "This method missed its check: for six elements, differences between mean shifts were 0.32 V off, where 0.25 was allowed and predicting no change gives 0.44. That supports a large change's direction, and not its size. The other quantities are unchecked. No measured shift was compared for Ca.", "limits": "There is no silicon channel, gate metal or fixed charge, and the layer was put at the interface by hand. The potentials have no explicit long-range electrostatics. PET-MAD's energies favour large dipoles more than r²SCAN's do, so it probably exaggerates differences between layers. The slab's free faces can set its gap. The melt's height is fixed by an assumed volume for each oxide, which the added thickness mostly repeats.", "note": "This is one small glass. Its step scatters from glass to glass by 0.6 to 1.2 V, depending on the layer, so only the mean of many is a prediction. A state's shares are as the DFT code divides it among the atoms, and another division would give other shares.", "zero_of_the_shifts": "The blank only adds HfO₂ to HfO₂, which should shift nothing, yet its vacuum step lies 0.26 ± 0.05 V from that of the stack with no layer, for an unknown cause. So the zero of these shifts is unsure by about that much, and those from the blank were mostly more negative than the measured ones.", "threshold_shift_of_all_cells_V": {"mean": -0.756, "standard_error": 0.079, "cells": 127, "mean_from_the_stack_with_no_layer": -0.495}, "r2SCAN": {"vacuum_step_hafnia_less_silica_eV": 1.477, "slab_gap_eV": 2.787, "highest_filled_state_shares": {"Si": 0.0, "O": 0.95, "Hf": 0.04, "Ca": 0.0, "Mg": 0.0}, "lowest_empty_state_shares": {"Si": 0.19, "O": 0.71, "Hf": 0.0, "Ca": 0.09, "Mg": 0.01}, "threshold_shift_V": -3.17, "largest_force_left_eV_per_angstrom": 0.086, "dopants": {"Ca": {"effective_coordination_number": 4.53, "oxygen_bond_angstrom": 2.323, "share_of_its_oxygens_on_Si": 0.6, "share_of_its_oxygens_on_Hf": 0.48}, "Mg": {"effective_coordination_number": 3.61, "oxygen_bond_angstrom": 1.971, "share_of_its_oxygens_on_Si": 0.62, "share_of_its_oxygens_on_Hf": 0.38}}, "Si_O_Si_bridges": 42, "oxygens_on_one_Si": 12, "O_O_bonds": 0}, "structure_from_the_learned_potentials": {"cell_angstrom": [10.5, 10.5, 29.0], "elements": "Si O O O O O Si O O O O O Si Si O Si O O O Si O O O Si O Si Si Si O O Si Si O Si Si Si O O O Si Si O Si O O Si O O O O O Si O Si O O O O Si O Si O Si O O O O O O O O O O O O O O O Hf Hf O O O O O Hf Hf Hf Hf O O O O O O O Hf O Hf Hf O Hf O Hf Hf O O O O O Hf O O O O O O Hf O O O Hf O O Hf Hf O Hf O O Hf O Hf Hf O Hf O O O O O O Hf Hf O Ca O Mg Ca O O O Ca Ca Ca O O Mg Ca O", "tags": "1101111100111111100001001000011101100010000010000010101010100010111001111112221212212121112122112122222122211121121221121211111222122122111222111111111111111111", "positions_angstrom": [[9.656, 3.028, 11.604], [2.569, 4.956, 13.195], [5.498, 1.942, 8.006], [4.448, 9.755, 11.85], [8.892, 2.086, 12.633], [3.549, 7.543, 10.313], [2.337, 6.663, 9.672], [2.962, 7.003, 14.909], [8.62, 5.064, 6.906], [3.021, 6.167, 8.212], [4.962, 3.89, 10.959], [7.253, 2.22, 14.687], [3.647, 8.274, 11.852], [7.765, 1.297, 13.516], [2.472, 3.054, 11.272], [8.17, 8.93, 14.358], [4.861, 7.262, 12.361], [2.45, 4.68, 6.003], [6.457, 4.384, 8.235], [3.416, 8.642, 6.467], [3.221, 0.674, 7.646], [8.063, 5.987, 9.5], [1.993, 8.897, 7.263], [6.089, 3.212, 7.183], [6.445, 0.291, 17.727], [8.752, 9.887, 7.528], [2.376, 6.126, 6.697], [6.188, 8.374, 8.018], [5.011, 3.895, 6.18], [4.13, 1.472, 10.094], [1.827, 4.386, 11.896], [4.036, 2.672, 11.305], [9.232, 0.253, 6.228], [8.512, 5.791, 11.085], [2.675, 5.417, 14.791], [0.744, 7.982, 7.789], [3.233, 3.182, 7.998], [9.786, 8.64, 7.7], [1.041, 7.566, 9.322], [7.53, 5.58, 8.022], [8.826, 3.444, 6.807], [0.48, 1.343, 7.846], [0.002, 1.269, 6.286], [3.533, 9.895, 5.436], [1.897, 5.483, 10.673], [3.462, 3.5, 6.399], [7.404, 2.807, 6.336], [4.726, 8.61, 7.4], [8.807, 0.345, 8.847], [3.287, 2.171, 5.492], [9.697, 6.664, 11.62], [3.953, 1.818, 8.547], [0.351, 3.854, 12.325], [2.821, 0.724, 6.039], [7.08, 6.062, 11.913], [9.991, 2.781, 5.879], [4.249, 1.811, 12.65], [9.069, 2.975, 8.349], [6.344, 7.029, 13.055], [6.768, 6.92, 7.6], [9.789, 1.638, 8.906], [0.836, 6.633, 6.859], [4.97, 0.397, 12.985], [7.237, 9.408, 7.354], [2.162, 8.287, 12.38], [10.193, 2.023, 10.41], [9.595, 8.118, 14.298], [3.229, 7.18, 5.786], [1.272, 0.677, 5.525], [7.213, 8.382, 13.102], [8.656, 4.165, 11.083], [6.168, 8.5, 9.598], [3.83, 0.256, 17.946], [8.996, 5.217, 19.846], [1.011, 1.75, 19.746], [10.1, 5.285, 23.514], [2.043, 5.29, 23.554], [7.611, 3.542, 21.746], [2.479, 1.764, 18.362], [0.895, 0.035, 23.134], [8.97, 1.811, 19.967], [10.137, 3.534, 21.557], [2.044, 8.784, 23.554], [3.699, 3.465, 17.989], [4.845, 5.296, 23.495], [10.378, 10.486, 19.394], [3.475, 8.789, 22.019], [10.37, 3.499, 19.482], [2.432, 5.155, 18.182], [3.701, 8.758, 19.751], [4.846, 1.796, 23.497], [1.076, 8.793, 19.56], [10.137, 7.036, 21.558], [4.886, 7.041, 21.537], [1.372, 0.039, 17.788], [6.181, 8.707, 19.444], [8.728, 5.292, 22.042], [3.813, 6.643, 17.859], [8.728, 1.792, 22.041], [0.895, 7.037, 23.136], [7.613, 7.044, 21.746], [6.136, 0.044, 23.129], [4.845, 8.794, 23.493], [2.595, 8.87, 18.057], [0.897, 3.536, 23.136], [2.357, 0.036, 21.736], [4.885, 3.54, 21.541], [4.02, 4.874, 15.571], [6.535, 3.494, 17.726], [3.696, 5.23, 19.883], [6.138, 3.543, 23.129], [1.275, 5.016, 15.521], [6.297, 5.27, 19.607], [7.285, 5.294, 23.558], [3.735, 1.807, 19.95], [2.36, 3.54, 21.739], [10.1, 8.792, 23.513], [4.744, 6.934, 16.014], [1.195, 3.395, 17.774], [2.047, 1.786, 23.553], [4.204, 8.72, 16.597], [6.138, 7.044, 23.126], [6.265, 1.806, 19.751], [1.334, 7.084, 17.722], [5.195, 6.956, 19.368], [7.848, 5.259, 18.035], [9.099, 0.313, 17.884], [3.476, 1.789, 22.022], [7.288, 1.796, 23.564], [7.609, 0.046, 21.747], [5.154, 3.551, 19.409], [7.285, 8.795, 23.559], [3.476, 5.291, 22.021], [5.195, 0.012, 19.409], [2.357, 7.039, 21.734], [8.727, 8.795, 22.04], [9.093, 8.804, 19.901], [1.013, 5.267, 19.579], [9.06, 3.371, 17.951], [4.884, 0.042, 21.54], [10.105, 1.786, 23.51], [10.136, 0.032, 21.554], [10.416, 7.119, 19.431], [7.724, 1.777, 18.331], [6.554, 0.745, 12.451], [5.402, 5.922, 10.324], [6.096, 6.333, 14.465], [5.517, 10.1, 16.166], [7.81, 8.848, 17.905], [8.503, 5.037, 16.068], [9.114, 6.952, 17.907], [4.878, 10.464, 14.453], [6.335, 4.089, 15.422], [6.244, 0.016, 10.309], [10.113, 3.482, 15.982], [6.322, 6.629, 17.448], [8.561, 10.463, 13.949], [0.288, 7.821, 12.709], [10.238, 6.72, 15.991], [7.264, 8.918, 15.678]]}, "structure_after_r2SCAN": {"cell_angstrom": [10.5, 10.5, 29.0], "elements": "Si O O O O O Si O O O O O Si Si O Si O O O Si O O O Si O Si Si Si O O Si Si O Si Si Si O O O Si Si O Si O O Si O O O O O Si O Si O O O O Si O Si O Si O O O O O O O O O O O O O O O Hf Hf O O O O O Hf Hf Hf Hf O O O O O O O Hf O Hf Hf O Hf O Hf Hf O O O O O Hf O O O O O O Hf O O O Hf O O Hf Hf O Hf O O Hf O Hf Hf O Hf O O O O O O Hf Hf O Ca O Mg Ca O O O Ca Ca Ca O O Mg Ca O", "tags": "1101111100111111100001001000011101100010000010000010101010100010111001111112221212212121112122112122222122211121121221121211111222122122111222111111111111111111", "positions_angstrom": [[9.657, 2.903, 11.616], [2.72, 4.662, 13.067], [5.498, 1.942, 8.006], [4.47, 9.622, 12.053], [8.931, 1.877, 12.594], [3.55, 7.499, 10.356], [2.34, 6.637, 9.688], [2.842, 6.528, 14.946], [8.62, 5.064, 6.906], [3.021, 6.167, 8.212], [4.984, 3.729, 10.892], [7.658, 1.883, 14.868], [3.664, 8.138, 11.948], [7.944, 1.015, 13.589], [2.478, 2.902, 11.11], [8.25, 8.629, 14.351], [4.872, 7.092, 12.375], [2.45, 4.68, 6.003], [6.457, 4.384, 8.235], [3.416, 8.642, 6.467], [3.221, 0.674, 7.646], [8.103, 5.92, 9.491], [1.993, 8.897, 7.263], [6.089, 3.212, 7.183], [6.602, -0.258, 17.756], [8.752, 9.887, 7.528], [2.376, 6.126, 6.697], [6.188, 8.374, 8.018], [5.011, 3.895, 6.18], [4.163, 1.34, 10.063], [1.862, 4.225, 11.8], [4.041, 2.532, 11.275], [9.232, 0.253, 6.228], [8.514, 5.65, 11.08], [2.62, 4.951, 14.723], [0.744, 7.982, 7.789], [3.233, 3.182, 7.998], [9.786, 8.64, 7.7], [1.051, 7.548, 9.319], [7.53, 5.58, 8.022], [8.826, 3.444, 6.807], [0.48, 1.343, 7.846], [0.002, 1.269, 6.286], [3.533, 9.895, 5.436], [1.933, 5.389, 10.622], [3.462, 3.5, 6.399], [7.404, 2.807, 6.336], [4.726, 8.61, 7.4], [8.807, 0.345, 8.847], [3.287, 2.171, 5.492], [9.719, 6.494, 11.615], [3.953, 1.818, 8.547], [0.381, 3.745, 12.246], [2.821, 0.724, 6.039], [7.06, 5.891, 11.857], [9.991, 2.781, 5.879], [4.271, 1.696, 12.627], [9.069, 2.975, 8.349], [6.348, 6.785, 13.07], [6.768, 6.92, 7.6], [9.789, 1.638, 8.906], [0.836, 6.633, 6.859], [4.977, 0.325, 13.16], [7.237, 9.408, 7.354], [2.174, 8.114, 12.448], [10.226, 1.957, 10.397], [9.625, 7.748, 14.344], [3.229, 7.18, 5.786], [1.272, 0.677, 5.525], [7.238, 8.123, 13.113], [8.631, 4.017, 11.086], [6.159, 8.48, 9.596], [4.022, -0.332, 17.885], [9.187, 4.653, 19.818], [1.205, 1.187, 19.698], [10.298, 4.691, 23.494], [2.241, 4.697, 23.534], [7.809, 2.949, 21.726], [2.651, 1.196, 18.32], [1.093, -0.558, 23.114], [9.174, 1.226, 19.936], [10.335, 2.941, 21.537], [2.242, 8.191, 23.534], [3.871, 2.906, 17.98], [5.043, 4.703, 23.475], [10.557, 9.903, 19.369], [3.673, 8.196, 21.999], [10.549, 2.919, 19.461], [2.581, 4.594, 18.237], [3.872, 8.228, 19.74], [5.044, 1.202, 23.477], [1.248, 8.173, 19.5], [10.335, 6.443, 21.538], [5.084, 6.448, 21.517], [1.547, -0.536, 17.786], [6.333, 8.1, 19.354], [8.926, 4.699, 22.022], [3.852, 6.235, 17.904], [8.926, 1.199, 22.021], [1.093, 6.444, 23.116], [7.811, 6.451, 21.726], [6.334, -0.549, 23.109], [5.043, 8.2, 23.473], [2.742, 8.274, 18.061], [1.095, 2.943, 23.116], [2.555, -0.557, 21.716], [5.083, 2.946, 21.521], [3.942, 4.395, 15.541], [6.677, 2.909, 17.728], [3.904, 4.662, 19.853], [6.336, 2.95, 23.108], [1.169, 4.432, 15.203], [6.484, 4.71, 19.593], [7.483, 4.701, 23.538], [3.924, 1.197, 19.9], [2.558, 2.946, 21.719], [10.298, 8.199, 23.493], [4.728, 6.39, 16.01], [1.353, 2.876, 17.725], [2.245, 1.192, 23.533], [4.258, 8.207, 16.397], [6.336, 6.451, 23.106], [6.46, 1.239, 19.769], [1.388, 6.397, 17.694], [5.34, 6.374, 19.366], [7.989, 4.687, 18.055], [9.28, -0.248, 17.858], [3.674, 1.196, 22.002], [7.486, 1.202, 23.544], [7.807, -0.548, 21.727], [5.333, 2.965, 19.401], [7.483, 8.202, 23.539], [3.674, 4.698, 22.001], [5.358, -0.556, 19.409], [2.555, 6.446, 21.714], [8.925, 8.202, 22.02], [9.275, 8.229, 19.86], [1.202, 4.667, 19.641], [9.197, 2.838, 17.942], [5.082, -0.551, 21.52], [10.303, 1.193, 23.49], [10.334, -0.561, 21.534], [10.534, 6.517, 19.403], [7.894, 1.211, 18.337], [6.579, 0.598, 12.655], [5.357, 5.788, 10.342], [6.087, 5.978, 14.409], [5.481, 9.704, 16.25], [7.962, 8.339, 17.846], [8.573, 4.517, 16.054], [9.175, 6.395, 17.889], [4.835, 10.562, 14.667], [6.459, 3.671, 15.538], [6.213, -0.114, 10.516], [10.119, 2.907, 15.918], [6.323, 5.913, 17.321], [8.722, 10.12, 13.819], [0.33, 7.565, 12.798], [10.293, 6.168, 15.953], [7.331, 8.661, 15.643]]}, "run_times": ["melt and quench of 2 cells with the learned potential PET-MAD, 64 runs (160 atoms): 1,933 to 5,438 s each on 4 vCPUs (AMD EPYC, Intel Xeon).", "r²SCAN relaxation, 127 runs (160 atoms): 93 to 488 s each on 16 vCPUs (AMD EPYC, Intel Xeon).", "HSE06 single point, 4 runs (160 atoms): 426 to 916 s each on 16 vCPUs (AMD EPYC, Intel Xeon)."]}